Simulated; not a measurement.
{"formula": "C10H10N2O4", "space_group": "P2_1/c", "property": "Bader charges", "method": {"name": "r²SCAN+rVV10, with Bader's analysis of the density", "program": "our DFT code", "known_error": "In our tests on over 100 crystals, our DFT code's and VASP's mean charges of an element differed by 0.01 e in the median, and by about 0.3 e at most, in perchlorates, where our DFT code's match a calculation with all the electrons."}, "notes": ["Sites are numbered by element in the order of the structure's list, and are given only where an element's atoms differ by 0.05 e or more.", "A Bader charge is not an oxidation state: in a salt it's usually smaller, and in an alloy it also counts how the atoms share the space.", "Our own script averages the atoms' charges, and gives any maximum of the density on a bond between two like atoms of a non-metal or metalloid to those atoms.", "The remaining notes are on the crystal's structure and ground state.", "In a crystal of molecules, the gap in r²SCAN+rVV10 was typically 35 to 45% narrower than by G₀W₀ in our tests."], "values": {"mean_charges_e": {"C": 0.66, "H": 0.05, "O": -1.17, "N": -1.2}, "charges_of_unlike_sites_e": {"C1": 0.14, "C2": 1.77, "C3": 1.0, "C4": 0.39, "C5": 0.01, "O1": -1.21, "O2": -1.13}, "mean_basin_volumes_Å3": {"C": 8.1, "H": 6.8, "O": 14.8, "N": 21.3}}, "structure": {"cell": {"a": 10.344, "b": 4.352, "c": 12.341, "beta": 113.49}, "sites": [["C", "4e", 0.0604, 0.014, 0.4913], ["C", "4e", 0.0877, 0.6817, 0.902], ["C", "4e", 0.1687, 0.223, 0.5567], ["C", "4e", 0.256, 0.6895, 0.3251], ["C", "4e", 0.4079, 0.7379, 0.8535], ["H", "4e", 0.1874, 0.7471, 0.2344], ["H", "4e", 0.2388, 0.0497, 0.8425], ["H", "4e", 0.4214, 0.4973, 0.8357], ["H", "4e", 0.4445, 0.6224, 0.298], ["H", "4e", 0.474, 0.7121, 0.4456], ["O", "4e", 0.0056, 0.6255, 0.3431], ["O", "4e", 0.212, 0.6186, 0.9015], ["N", "4e", 0.2631, 0.1131, 0.102]], "relaxed_in": "r²SCAN+rVV10", "starting_structure": "a measured one from the Crystallography Open Database"}, "ground_state": {"method": "r²SCAN+rVV10", "program": "our DFT code", "energy_above_hull_meV_per_atom": 317, "magnetic_order": "none"}, "notes_on_the_results": {"notes": ["The remaining notes are on the crystal's structure and ground state.", "Its volume ends 7% smaller than in the measured structure from which it began. The calculation leaves out thermal and zero-point expansion.", "Another structure of this formula, a measured one (COD 2218458) in space group P2_12_12_1, made of separate C₅H₅O₂N molecules, lies 143 meV per atom below the crystal."]}, "run_times": {"this_property": ["Our DFT code, r²SCAN+rVV10 single point with Bader charges (52 atoms, 72 k-points): 23 s on 16 vCPUs (AMD EPYC)."]}}